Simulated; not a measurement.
{"formula": "BiUVO6", "space_group": "P-31c", "property": "electric field gradients and quadrupole couplings", "method": {"name": "r²SCAN+U (U = 1 eV on uranium and 1 eV on V)", "program": "dft", "known_error": "In our tests on 74 crystals, none a known magnet or with a U, 83 quadrupole couplings lay typically 10% from the measured ones, but small ones can be far off, and in four salts with nearly degenerate d orbitals Fe's Mössbauer splittings were mostly 1.6 to 3 times too large."}, "notes": ["The gradients are for atoms at rest. Vzz is the tensor's principal value of largest size. A coupling is the size of eQVzz/h, for the isotope's tabulated quadrupole moment Q (Stone, IAEA, INDC(NDS)-0833, 2021, and for Bi arXiv:2503.19488). The gradients are calculated with harder PAW data than usual, which can change the gradients at elements other than Bi by about a tenth.", "Spin–orbit coupling is left out, which can move the gradients at and beside Bi and U. In our tests it moved some heavy elements' by next to nothing, and Bi's in Bi₂Se₃ by over half.", "The gradients are those of the magnetic state, whose order, uneven filling of the orbitals or slight distortion can give a site a gradient or an asymmetry that the structure's symmetry forbids. Where it makes a site's atoms differ, the largest is given. An NQR line leaves out the hyperfine field of that order, which would split it.", "The remaining notes are on the crystal's structure and ground state.", "In our tests on oxides, the gap in r²SCAN with a U missed measured ones by 0.5 eV on average, and was about as often too wide as too narrow.", "With spin–orbit coupling a gap in r²SCAN+U is usually too narrow, so it needn't be nearer the real one than the gap without.", "r²SCAN+U can choose the wrong magnetic order, or give one to a crystal that really has none."], "caution": "The crystal's structure or ground state is in some doubt; see the notes after the results.", "structure": {"cell": {"a": 5.414, "c": 9.896}, "sites": [["Bi", "2b", 0, 0, 0], ["U", "2c", "1/3", "2/3", 0.25], ["V", "2d", "2/3", "1/3", 0.25], ["O", "12i", 0.0099, 0.3624, 0.6402]], "relaxed_in": "r²SCAN+U (U = 1 eV on uranium and 1 eV on V)", "starting_structure": "a calculated one from the Alexandria database"}, "values": {"sites": {"Bi": {"Vzz_1e21_V_per_m2": -5.36, "asymmetry": 0.0, "Vzz_axis": "along c", "isotope": "209Bi", "quadrupole_coupling_size_MHz": 54.7, "highest_NQR_line_MHz": 9.12}, "U": {"Vzz_1e21_V_per_m2": null}, "V": {"Vzz_1e21_V_per_m2": 7.22, "asymmetry": 0.0, "isotope": "51V", "quadrupole_coupling_size_MHz": 9.08, "highest_NQR_line_MHz": 1.95}, "O": {"Vzz_1e21_V_per_m2": -3.57, "asymmetry": 0.74, "isotope": "17O", "quadrupole_coupling_size_MHz": 2.21, "highest_NQR_line_MHz": 0.61}}}, "ground_state": {"method": "r²SCAN+U", "program": "dft", "energy_above_hull_meV_per_atom": 108, "magnetic_order": "antiferromagnetic", "kind_of_order_is_decided_in_this_method": false}, "notes_on_the_results": {"notes": ["In 10²¹ V/m², Vzz comes out as +35.9 (asymmetry 0.00) at U. That isn't given as a value, since the f shell may be partly filled, and this calculation can't be relied on for which of its orbitals are filled.", "By Löwdin's projections, Bi's p orbital along the axis of Vzz holds 0.49 electrons, and the two across it 0.48 each on average. These counts move charge from anions to cations, so they compare only between sites with like neighbours, and to about 0.03 electron. In our tests an imbalance of under 0.2 electron followed the gradient poorly.", "The remaining notes are on the crystal's structure and ground state.", "The magnetic order is undecided, since the lowest states are too close to rank with confidence.", "The gap depends on the order: in r²SCAN+U and on the same k-points, another state, with a net moment of 2.0 μB per formula unit, has a gap that is 0.12 eV narrower.", "The electrons with a U may settle in several states, and this is the lowest that a search found in this cell."]}, "run_times": {"this_property": ["r²SCAN+U single point with electric field gradients (18 atoms, 196 k-points, spin-polarised, 800 eV cutoff): 42 s on 16 vCPUs (AMD EPYC).", "r²SCAN+U single point (18 atoms, 196 k-points, spin-polarised): 43 s on 16 vCPUs (Intel Xeon).", "Together these used 23 vCPU-minutes."]}}